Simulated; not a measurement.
{"formula": "Ir2AuZn8", "space_group": "Cmmm", "property": "Mössbauer parameters", "of": {"nucleus": "193Ir"}, "method": {"name": "r²SCAN", "program": "dft", "known_error": "These runs use's own PAW data, which differ from the ground state's."}, "notes": ["Spin–orbit coupling is left out, which can move the gradients at and beside Ir and Au. In our tests it moved some heavy elements' by next to nothing, and Bi's in Bi₂Se₃ by over half."], "structure": {"cell": {"a": 7.825, "b": 10.208, "c": 4.174}, "sites": [["Ir", "4i", 0, 0.1256, 0], ["Au", "2c", 0.5, 0, 0.5], ["Zn", "4h", 0.165, 0, 0.5], ["Zn", "4j", 0, 0.2501, 0.5], ["Zn", "8p", 0.1691, 0.3615, 0]], "relaxed_in": "r²SCAN", "starting_structure": "a calculated one from the Alexandria database"}, "values": {"sites": {"Ir": {"isomer_shift_mm_per_s": 0.11, "quadrupole_splitting_mm_per_s": -1.11, "Vzz_1e21_V_per_m2": -6.55, "asymmetry": 0.8, "Vzz_axis": "along b (towards a neighbouring Ir)"}}}, "ground_state": {"method": "r²SCAN", "program": "dft", "energy_above_hull_meV_per_atom": 70, "magnetic_order": "none"}, "notes_on_the_results": {"notes": ["The parameters are for atoms at rest. Velocities are for the γ ray of 73 keV. The splitting has the sign of eQVzz, for the ground level's tabulated quadrupole moment Q of +751 mb (Stone, IAEA, INDC(NDS)-0833, 2021).", "By Löwdin's projections in the DFT code, Ir's d orbitals hold 8.57 electrons, and dxy + dx²−y² − (dxz + dyz)/2 − dz² is +0.19, with z along the axis of Vzz. These counts move charge from anions to cations, so they compare only between sites with like neighbours, and to about 0.03 electron. A positive imbalance makes Vzz more positive, but uneven p orbitals, which aren't counted, often outweigh it.", "The isomer shift is against Ir metal, from the density at the nucleus by a straight line that is fitted to the measured shifts of 7 sites. So few sites make the known error itself unsure, and five of them are complex ions, which we calculated in salts of our own choice."]}, "run_times": {"this_property": ["r²SCAN single point with electric field gradients (11 atoms, 1,200 k-points): 1.8 min on 4 vCPUs (Intel Xeon).", "r²SCAN single point with electric field gradients on a coarser k-mesh as a check (11 atoms, 540 k-points): 32 s on 4 vCPUs (Intel Xeon).", "r²SCAN single point (11 atoms, 540 k-points): 28 s on 4 vCPUs (AMD EPYC).", "Together these used 11 vCPU-minutes."]}}